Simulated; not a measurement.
{"formula": "Ba2Pd6AlSn", "space_group": "C2/m", "property": "plasma frequency and Fermi velocity", "method": {"name": "r²SCAN", "program": "The DFT code and BoltzTraP2 26.3.1", "known_error": "In our tests on 28 metals, its plasma frequencies missed the measured ones by 13% in the median and were mostly too high, most of all in the magnets Fe and FeSn, at 1.7 and 2.6 times the measured."}, "notes": ["BoltzTraP2 interpolated the bands from 690 irreducible k-points. The sums over the Fermi surface are at 300 K, without spin–orbit coupling. The plasma frequency is Drude's, unscreened. All electrons are taken to have one mean free path λ, which isn't calculated. Correlations that make electrons heavier are left out."], "structure": {"cell": {"a": 12.412, "b": 5.767, "c": 8.47, "beta": 130.64}, "sites": [["Ba", "4i", 0.2537, 0, 0.7039], ["Pd", "4i", 0.2459, 0, 0.1145], ["Pd", "8j", 0.0293, 0.244, 0.7853], ["Al", "2a", 0, 0, 0], ["Sn", "2d", 0, 0.5, 0.5]], "relaxed_in": "r²SCAN", "starting_structure": "a calculated one from the Alexandria database"}, "values": {"plasma_frequency_eV": 3.01, "rms_fermi_velocity_1e5_m_per_s": 4.69, "resistivity_times_mean_free_path_1e-16_ohm_m2": 28.2, "lowest_plasma_frequency_eV": 2.52, "highest_plasma_frequency_eV": 3.36, "resistivity_times_mean_free_path_along_best_axis_1e-16_ohm_m2": 23.3, "resistivity_times_mean_free_path_along_worst_axis_1e-16_ohm_m2": 36.7}, "ground_state": {"method": "r²SCAN", "program": "dft", "energy_above_hull_meV_per_atom": 92, "magnetic_order": "none"}, "notes_on_the_results": {"notes": ["The plasma frequency is 3.36 eV at 2° from the normal to the ab plane, 3.08 along b and 2.52 at 2° from a, with a root mean square of 3.01. On their own k-mesh, these sums have 0.36 states per eV and atom at the Fermi level.", "The resistivity times λ is 23.3 × 10⁻¹⁶ Ω m² normal to the ab plane, 27.6 along b and 36.7 along a, with a harmonic mean of 28.2."]}, "run_times": {"this_property": ["r²SCAN single point with band energies, 5 runs (10 atoms, 200 k-points): from 11 s (bands at 95 k-points) to 37 s (bands at 320 k-points) on 16 vCPUs, summing to 1.9 min.", "BoltzTraP2, band interpolation and Boltzmann transport, 3 runs (10 atoms, 4 bands): from 4 s (95 irreducible k-points) to 5 s (690 irreducible k-points) on 4 vCPUs (AMD EPYC), summing to 14 s.", "Together these used 32 vCPU-minutes."]}}